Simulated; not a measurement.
{"formula": "Na4AgF5", "space_group": "Immm", "property": "point defect", "of": {"defect": "Yb on Na's site", "site": ["Na", "4i", 0, 0, 0.3977]}, "method": {"name": "r²SCAN supercell at one k-point, searched from several starting structures in PBEsol, corrected for its size, and set against HSE06's band edges", "program": "VASP 6.6.1, with our DFT code for the band edges and the permittivity, and pydefect 0.10.1 for the correction", "known_error": "Levels of a 4f shell weren't checked against measurement, but in r²SCAN Eu's lay 1.1 and 2.9 eV nearer the valence band, in two crystals, than an empirical model of spectra puts them; formation energies were 0.5 eV off for Schottky and Frenkel pairs, nearly all in halides, and a like calculation of neutral oxygen vacancies was 0.8 eV off."}, "notes": ["Only the nearest neighbours are listed, so longer bonds may be left out.", "The remaining notes are on the crystal's structure and ground state.", "r²SCAN puts Cu's and Ag's filled d levels too high, so such a compound's gap is typically 1 to 2 eV too narrow, and can close."], "caution": "Some of these results are doubtful; see the notes after them.", "structure": {"cell": {"a": 3.266, "b": 4.675, "c": 16.746}, "sites": [["Na", "4i", 0, 0, 0.2043], ["Na", "4i", 0, 0, 0.3977], ["Ag", "2a", 0, 0, 0], ["F", "2d", 0.5, 0, 0.5], ["F", "4j", 0.5, 0, 0.1116], ["F", "4j", 0.5, 0, 0.3012]], "relaxed_in": "r²SCAN", "starting_structure": "a calculated one, made by putting other elements into a structure from the Materials Project or the Crystallography Open Database and relaxing it with the learned potential PET-OMat"}, "values": {"stable_charges": null, "transition_levels": null, "formation_energy_with_fermi_level_at_valence_band_top_eV": null, "formation_energy_with_fermi_level_in_mid_gap_eV": null}, "ground_state": {"method": "r²SCAN", "program": "our DFT code", "energy_above_hull_meV_per_atom": 15, "magnetic_order": "none"}, "notes_on_the_results": {"notes": ["Charges from +2 to −1 were calculated, in a supercell of 60 atoms whose images lie 9.8 Å apart. There, at one mean-value k-point, away from Γ, VASP relaxed 17 defect structures with PBEsol, and then, with r²SCAN, the best at each charge that the defect held. A relaxation stops, often at its first step in the second functional, once it is predicted to gain under 4 meV more in the first or 8 meV in the second, and that gain is counted. One that runs out of steps may have up to 50 meV left. The size correction (after Kumagai and Oba) uses a static permittivity of 5.4 to 6.7 by axis. Of two sites it is on the one that is lowest at a charge of +1, by 0.03 eV in PBEsol. Its other charges were started only there, and on another site its levels may differ.", "The band edges are HSE06's, by our DFT code, 3.7 eV apart. Aligned by the mean electrostatic potential, HSE06's valence-band top lies 1.03 eV below r²SCAN's, and its conduction-band bottom 0.46 eV above r²SCAN's, whose gap is 2.19 eV with the supercell's settings. Unless it is said below, a deep level stays put while those edges move, so its depth changes by that edge's shift.", "The defect's levels aren't settled, since at a charge of +2, +1, 0 and −1 a run didn't finish or didn't settle.", "The study goes on without counting those runs of the defect, so none of the numbers below is settled. That leaves no calculated state at a charge of +2 and −1, though one there may be stable. It may lie far lower, so any formation energy below may be far too high, and any charge beyond those that were calculated is a guess. As the Fermi level rises through the gap, the defect's charge goes from +1 to 0. (+1/0) lies 2.82 eV above the valence-band top and 0.86 eV below the conduction-band bottom.", "At a charge of +1, it has 6 F at 2.29 Å, where Na had 6 F at 2.30 to 2.37 Å. At a charge of 0, with one unpaired electron and 65% of the atoms' spin on one Yb, it has 6 F at 2.20 to 2.29 Å, where Na had 6 F at 2.30 to 2.37 Å.", "Formation energy, not settled: 4.86 eV with the Fermi level in mid-gap (3.02 eV at the valence-band top and 5.84 eV at the conduction-band bottom), under the conditions of growth that favour the defect most, with chemical potentials, counted from the elements at 0 K, of −10.97 eV for Yb and −3.97 eV for Na, in equilibrium with solid NaF from the Materials Project, solid NaAgF₂ (structure by analogy), solid NaAg₄F₄ from our own calculations and solid NaYbF₄ from the Materials Project. These energies put the crystal 15 meV per atom above its competing phases of other formulas, which is within the functional's error, so it is taken as level with them, which narrows the chemical potentials' range or fixes them.", "At a charge of 0 the defect can capture a hole from the valence-band top, which frees 2.82 eV. Its luminescence isn't settled, since its levels aren't, so these numbers are only for information. The atoms then move, by 6.2 amu^½ Å in mass-weighted distance, and give 1.17 eV to phonons, so the emission peaks at 1.65 eV. Of that relaxation, 0.47 eV is the correction for the cell's size, mostly for the ions' polarisation beyond it. The motion and its forces are only those within the cell. By the forces that set off that motion, the phonons' mean energy is 32 meV, and so the Huang–Rhys factor is 37. That makes the band 0.46 eV wide at half its height in the cold, and 0.61 eV at 300 K. The two states' parabolas cross 0.58 eV up, which is the classical barrier to capture without light. Any error in HSE06's gap passes into these energies.", "At a charge of +2, +1 and 0 at least one starting structure didn't settle, or rearranged the whole cell, and is left out. Where Yb has a partly filled d or f shell, its levels are less sure, since r²SCAN misplaces such a shell. Spin–orbit coupling is left out, though it is strong in the f shell of Yb. Not every starting structure settled in the search for a distortion that traps an electron at a charge of +1, so a lower state at a charge of 0 may have been missed."]}, "run_times": {"this_property": ["Our DFT code, r²SCAN single point (10 atoms, 80 k-points): 6 s on 4 vCPUs (Intel Xeon).", "Our DFT code, HSE06 single point with band energies (10 atoms, 100 k-points, bands at 1 k-point): 17 s on 16 vCPUs (AMD EPYC).", "Our DFT code, r²SCAN single point with band energies (10 atoms, 200 k-points, bands at 4 k-points): 12 s on 4 vCPUs (Intel Xeon).", "Our DFT code, r²SCAN DFPT Γ-point phonons, permittivity and Born charges with their ground state (10 atoms, 80 k-points, further k-points of its own for the field's response): 33 s on 16 vCPUs (Intel Xeon).", "pydefect, finite-size charge corrections, 13 runs: 1 to 3 s each on 4 vCPUs, summing to 26 s.", "Its runs, timed or not, include those on the perfect crystal, and any on an element, but not those behind its hull of competing phases."]}}